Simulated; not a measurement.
{"title": "H₂O breaking the Si–O back bond of (*O)₂SiF₂, on amorphous SiO₂ with 4.1 F per nm² (after 1 HF), at site 1", "sort": "cleavage of a back bond", "process": "chemical etching, by neutral molecules or atoms in a vacuum, with no ions, light or solvent", "equation": "(*O)₂SiF₂ + H₂O(g) → (*O)SiF₂(OH) + *OH", "notation": "A star marks an atom that is bound to the rest of the solid, a dot a dangling bond, and (g) one molecule or atom in the gas.", "surface": "amorphous SiO₂ with 4.1 F per nm². The surface had already been through (*O)₃SiF + HF(g) → (*O)₂SiF₂ + *OH. Each earlier step gave the lowest such product that a search found, whatever its barrier. The values are those of this slab's site 1 alone, and a glass's other sites can differ widely, even with the same formula.", "molecules": ["H₂O, water"], "series": [{"series": "A molecule breaks one of a surface atom's bonds (the proton's relay: none; the surface: amorphous SiO₂ with 4.1 F per nm²; the site: 1; the bond: to *O (a back bond); the atom's end groups: F₂; the atom's bonds to the solid: 2; the earlier steps: 1 × HF)", "what_changes": "the etchant", "here": "H₂O"}, {"series": "A molecule breaks one of a surface atom's bonds (the etchant: H₂O; the proton's relay: none; the atom's end groups: F₂; the atom's bonds to the solid: 2; the earlier steps: 1 × HF; the kind of bond: one to the solid)", "what_changes": "the surface and its site, and where an atom has unlike bonds the one that breaks", "here": "amorphous SiO₂ with 4.1 F per nm²; site 1; (*O)₂SiF₂; bond to *O (a back bond)"}, {"series": "A molecule breaks one of a surface atom's bonds (the etchant: H₂O; the proton's relay: none; the surface: amorphous SiO₂ with 4.1 F per nm²; the site: 1; the atom's end groups at first: F; the kind of bond: one to the solid; the earlier steps' gas: HF)", "what_changes": "the number of earlier steps on that atom", "here": "1, (*O)₂SiF₂, bond to *O (a back bond)"}], "method": {"slab": "The slab was cut from a glass that the learned potential PET-MAD-S 1.6 quenched from the melt, and that r²SCAN+rVV10 relaxed to zero stress. Its lower part is held, and the cut bonds there are capped with H or OH. That potential chose which silanols to condense, and annealed the top, and r²SCAN+rVV10 then chose among several forms. F took the place of every silanol's OH, and one Si bears two. For this record DFT relaxed all but the 34 held atoms of the slab's 97 (Si₂₉H₇O₅₄F₇), in a periodic cell of 12.05 by 12.04 Å at 91° (1.45 nm²) that is 25 Å high. The cell's sides and the held atoms' places were set beforehand, with our DFT code, another plane-wave PAW code.", "dft": "Plane-wave PAW DFT in VASP 6.6.1, with a cutoff of 500 eV, the Γ point alone, Gaussian smearing of 0.01 eV and a dipole correction. Each gas is one molecule in a box, at the same cutoff. The PAW datasets are VASP's F_GW_new, H_GW, O_GW_new and Si, whose projectors are applied in real space on slabs. Structures were converged on r²SCAN+rVV10's own forces, to 0.03 eV/Å unless a doubt says otherwise, by our optimiser, in which a learned potential only chooses the next point. Each energy is then a single point from a fresh start, with its total moment held at a whole number. Where a closed shell on a slab had orbitals that polarise easily, or a narrow gap, a start with opposed moments was tried too, and a triplet if that won, if the gap was narrow or, in r²SCAN+rVV10, if one atom had filled and empty levels close together. A molecule with a small gap was tried at other total moments. Other methods began from r²SCAN+rVV10's moments, and on a slab kept an open shell's total. The lowest state is given, and that search can miss a lower one. The values in HSE06-D3(BJ), rev-vdW-DF2 and RPBE are such single points on r²SCAN+rVV10's structures, and not those methods' own minima or saddles. RPBE has no dispersion term, so can put a state that dispersion binds, as it does a large adsorbed molecule, far too high. Short launches in RPBE start each run, seed its spins, and print the charges of r²SCAN+rVV10's orbitals, which they then hold still. Their energies and forces, of which VASP can warn, aren't used. HSE06's exact exchange is on VASP's coarser grid (PRECFOCK = Fast), which by an estimate puts about 1% of such cases off by 0.02 to 0.05 eV, or over 10% of a small value.", "search": "Paths were searched with the potential PET-MAD (PET-MAD-S 1.6, learned from r²SCAN without spin), with D3(BJ) added. From 2 choices of reacting atoms it relaxed 112 poses with the bonds half made, tried to climb from 16 of them to saddles, and drove the bonds from 10 other starts, and found 26 paths, repeats included. 5 of the lowest paths were then tried in DFT. The record gives one that runs downhill from the gas if there is one, and otherwise the lowest, preferring those without side reactions. Each saddle has a negative curvature in DFT, and was followed down on both sides. A lower path, or another reaction altogether, may exist. Any barrier between the gas and the path's start wasn't searched for in DFT. Beside those counts, a second search from 40 new starts, with another learned potential, offered DFT two further paths. The path that is given came from it. The lowest product was also sought by a second search, from new starts.", "clusters": "A value “on a cluster” is the slab's in HSE06-D3(BJ), plus the named method's less HSE06-D3(BJ)'s on H6F2O3Si2, which is cut from each structure around the reacting atoms, with H on its 4 cut bonds. A gas is its own cluster. Those runs are PySCF's, all-electron and scalar-relativistic (X2C), with density fitting and no counterpoise correction. The functionals are in x2c-TZVPPall with added diffuse functions, and the VV10 and rVV10 terms are evaluated on densities that were converged without them. CCSD(T) is on restricted Hartree–Fock orbitals in x2c-TZVPPall, with a frozen core, and without the empty natural orbitals that MP2 and HSE06 hardly fill. MP2 adds those orbitals and the step to x2c-QZVPPall with diffuse functions, without extrapolating. Whatever the cluster leaves out, such as most of a molecule's binding by dispersion, stays the hybrid's. As a test of the cut, the change from r²SCAN+rVV10 to HSE06-D3(BJ) in the barrier differs by 0.03 eV between cluster and slab, or 3% of that value. In six steps of deposition, ωB97M-V's values on a cluster lay a mean 0.07 eV (6%) from its values on the whole slab in our DFT code, mostly binding more, and 0.19 eV (25%) for one adsorption.", "zero_point_terms": "They are harmonic, from the vibrations of 9 atoms at and around the reacting bonds, with all the others held. DFT's are from central differences of 0.03 Å, which soften the turning of an X–H, so that a free H₂'s or HF's reads up to about 200i cm⁻¹. "}, "known_errors": ["Where 17 saddles from the same search were set against experiments, mostly for small molecules on silicon and metals, r²SCAN+rVV10's energy from the gas was off by 0.38 eV on average (70% of their mean size), and too low in 16. Against seven measured activation energies of eliminations from silanes, halodisilanes and germanes in the gas, r²SCAN+rVV10 with zero-point terms was off by 0.18 eV on average (8%), and missed our mark on the changes between like reactions (0.28 eV off, or about 100% of their mean size). On those molecules ωB97M-V (7%) and CCSD(T) (5%) met our marks. The highest step of one atom's removal didn't predict the measured activation energies of eight whole etches of Si and SiO₂, and missed our mark. Three of those, all by halogens or their atoms, had a stage for which no path to a stable product was found, and the other five were off by 0.8 eV on average (about 80%). These checks, and any counts of repeated searches, are from calculations in our DFT code, another code. The quickest 26 of 28 steps that were searched afresh in both codes had the same sort of outcome, though in one a search found only a part of the path. Their r²SCAN+rVV10 barriers and other energies differed by a mean 0.018 eV (under 2%), and by at most 0.05 eV but for two reaction energies (0.13 and 0.28 eV), whose searches probably found different products. The other 2 weren't compared.", "In a random 44 steps with a whole barrier, a harder search from another seed moved that by a mean 0.04 eV (3%), and lowered no highest saddle by over 0.05 eV, but in two it found only a barrier 0.3 or 0.5 eV (5 or 48%) higher. Of eight with a partial or stray path, it lowered one by 1.05 eV (75% of those barriers' mean). Of 11 with no barrier, it gave a saddle in one. ", "Energies are electronic ones, extrapolated to no smearing, with no zero-point, thermal or entropy terms and no spin–orbit coupling. They hold for this slab and coverage, and the slab's size wasn't varied for this case.", "A surface that earlier steps prepared may not be in its lowest form. "], "reacting_bonds": {"mechanism_searched": "The reacting Si atom gains OH, and the O atom from which it parts gains H.", "site_and_mechanism": "directly", "bonds_to_form": ["Si74–O98", "O77–H99"], "bonds_to_break": ["O98–H99", "Si74–O77"]}, "outcome": "One saddle was found on the path.", "values": [{"quantity": "barrier", "definition": "The energy of the saddle less that of the adsorbed complex. The path itself starts 0.20 eV above the latter, and no barrier between those two was calculated.", "eV": {"r²SCAN+rVV10": 1.14, "CCSD(T) on a cluster": 1.33, "HSE06-D3(BJ)": 1.16, "rev-vdW-DF2": 1.05, "RPBE": 1.1, "ωB97M-V on a cluster": 1.22}, "agreement": "The slab's 3 methods with dispersion span 0.11 eV, or 10% of r²SCAN+rVV10's value.", "zero_point_term_to_add_eV": {"r²SCAN+rVV10": -0.09}}, {"quantity": "saddle's energy from the gas", "definition": "The energy of the saddle less that of the reactants apart. It's negative where the saddle lies below the gas's level.", "eV": {"r²SCAN+rVV10": 0.64, "CCSD(T) on a cluster": 0.94, "HSE06-D3(BJ)": 0.76, "rev-vdW-DF2": 0.65, "RPBE": 1.1, "ωB97M-V on a cluster": 0.8}, "agreement": "The slab's 3 methods with dispersion agree on the sign, and span 0.12 eV, or 19% of r²SCAN+rVV10's value. RPBE, without dispersion, has the same sign as r²SCAN+rVV10.", "zero_point_term_to_add_eV": {"r²SCAN+rVV10": 0.0}}, {"quantity": "reverse barrier", "definition": "The energy of the saddle less that of the path's end.", "eV": {"r²SCAN+rVV10": 1.07, "CCSD(T) on a cluster": 1.24, "HSE06-D3(BJ)": 1.13, "rev-vdW-DF2": 1.04, "RPBE": 1.17, "ωB97M-V on a cluster": 1.16}, "agreement": "The slab's 3 methods with dispersion span 0.09 eV, or 8% of r²SCAN+rVV10's value.", "zero_point_term_to_add_eV": {"r²SCAN+rVV10": -0.09}}, {"quantity": "adsorption energy", "definition": "The energy of the adsorbed complex less that of the reactants apart. It's negative where the gas binds, before it reacts. Only places near the reacting sites were searched.", "eV": {"r²SCAN+rVV10": -0.49, "CCSD(T) on a cluster": -0.4, "HSE06-D3(BJ)": -0.41, "rev-vdW-DF2": -0.4, "RPBE": 0.01, "ωB97M-V on a cluster": -0.43}, "agreement": "The slab's 3 methods with dispersion agree on the sign, and span 0.09 eV, or 18% of r²SCAN+rVV10's value.", "zero_point_term_to_add_eV": {"r²SCAN+rVV10": 0.09}}, {"quantity": "reaction energy", "definition": "The energy of the path's end less that of the reactants apart. It's negative where the step releases energy. The product is the minimum in which this path ends, and may not be the lowest.", "eV": {"r²SCAN+rVV10": -0.43, "CCSD(T) on a cluster": -0.3, "HSE06-D3(BJ)": -0.37, "rev-vdW-DF2": -0.39, "RPBE": -0.07, "ωB97M-V on a cluster": -0.36}, "agreement": "The slab's 3 methods with dispersion agree on the sign, and span 0.06 eV, or 14% of r²SCAN+rVV10's value. RPBE, without dispersion, has the same sign as r²SCAN+rVV10.", "zero_point_term_to_add_eV": {"r²SCAN+rVV10": 0.09}}, {"quantity": "reaction energy to the lowest product found", "definition": "The same equation's energy, to the lowest product of a separate search over sites and conformers, which a learned potential proposed and DFT relaxed. No path to that product was calculated. This case's series take this value. Its route or site: directly. In it Si74 is bonded to F96, F94, O98 and O63; O77 is bonded to H99 and Si69; O98 is bonded to H100 and Si74; H99 is bonded to O77. r²SCAN+rVV10 chose that product, and in RPBE the record's other one is lower.", "eV": {"r²SCAN+rVV10": -0.5, "HSE06-D3(BJ)": -0.43, "rev-vdW-DF2": -0.42, "RPBE": 0.04}, "agreement": "The slab's 3 methods with dispersion agree on the sign, and span 0.08 eV, or 16% of r²SCAN+rVV10's value. RPBE, without dispersion, has the opposite sign to r²SCAN+rVV10."}], "rate_constants": {"about": "log₁₀ of rates in s⁻¹ over one saddle at one site, by harmonic transition-state theory. Each takes its method's energies, and r²SCAN+rVV10's quantum vibrations of the atoms that the zero-point terms cover, with those under 50 cm⁻¹ raised to that. The spread is that of the methods with dispersion. It isn't the whole error, since tunnelling, other paths, anharmonic motion and the other atoms' entropy are left out. None is given where a barrier is too low for the theory, or from a molecule that the method binds by under 3kT. They haven't been checked against measurements, and aren't rates of growth or etching.", "tables": [{"of": "From the gas over the saddle. It's for a free site and an ideal gas at 1 Torr, and holds while adsorbed molecules mostly desorb again. None is given where they would mostly fill the site.", "rates": [{"celsius": 25, "log10_per_second": {"r²SCAN+rVV10": -8.5, "CCSD(T) on a cluster": -13.5, "HSE06-D3(BJ)": -10.5, "rev-vdW-DF2": -8.6, "RPBE": -16.3, "ωB97M-V on a cluster": -11.1}, "spread_in_decades": 5.0}, {"celsius": 250, "log10_per_second": {"r²SCAN+rVV10": -4.0, "CCSD(T) on a cluster": -6.9, "HSE06-D3(BJ)": -5.2, "rev-vdW-DF2": -4.1, "RPBE": -8.5, "ωB97M-V on a cluster": -5.5}, "spread_in_decades": 2.9}, {"celsius": 600, "log10_per_second": {"r²SCAN+rVV10": -1.5, "CCSD(T) on a cluster": -3.2, "HSE06-D3(BJ)": -2.2, "rev-vdW-DF2": -1.6, "RPBE": -4.2, "ωB97M-V on a cluster": -2.4}, "spread_in_decades": 1.7}]}, {"of": "From the adsorbed complex over the saddle. The molecule can desorb instead, so this doesn't rank gases by how readily they react.", "rates": [{"celsius": 25, "log10_per_second": {"r²SCAN+rVV10": -5.3, "CCSD(T) on a cluster": -8.7, "HSE06-D3(BJ)": -5.8, "rev-vdW-DF2": -3.8, "RPBE": null, "ωB97M-V on a cluster": -6.8}, "spread_in_decades": 4.9}, {"celsius": 250, "log10_per_second": {"r²SCAN+rVV10": 2.1, "CCSD(T) on a cluster": 0.2, "HSE06-D3(BJ)": 1.9, "rev-vdW-DF2": 3.0, "RPBE": null, "ωB97M-V on a cluster": 1.3}, "spread_in_decades": 2.8}, {"celsius": 600, "log10_per_second": {"r²SCAN+rVV10": 6.1, "CCSD(T) on a cluster": 4.9, "HSE06-D3(BJ)": 5.9, "rev-vdW-DF2": 6.6, "RPBE": null, "ωB97M-V on a cluster": 5.6}, "spread_in_decades": 1.7}]}, {"of": "Backwards from the path's end over the saddle.", "rates": [{"celsius": 25, "log10_per_second": {"r²SCAN+rVV10": -4.3, "CCSD(T) on a cluster": -7.2, "HSE06-D3(BJ)": -5.4, "rev-vdW-DF2": -3.8, "RPBE": -6.1, "ωB97M-V on a cluster": -5.8}, "spread_in_decades": 3.4}, {"celsius": 250, "log10_per_second": {"r²SCAN+rVV10": 2.8, "CCSD(T) on a cluster": 1.2, "HSE06-D3(BJ)": 2.2, "rev-vdW-DF2": 3.1, "RPBE": 1.8, "ωB97M-V on a cluster": 1.9}, "spread_in_decades": 1.9}, {"celsius": 600, "log10_per_second": {"r²SCAN+rVV10": 6.6, "CCSD(T) on a cluster": 5.6, "HSE06-D3(BJ)": 6.2, "rev-vdW-DF2": 6.8, "RPBE": 6.0, "ωB97M-V on a cluster": 6.1}, "spread_in_decades": 1.2}]}]}, "states": {"about": "All of these are r²SCAN+rVV10's, unless a key names another method. An atom's number is its place in the cell, and a bonded neighbour is any atom within about 1.3 times the sum of the covalent radii, which at a saddle can be a mere contact. Energies count from the surface before the step, with any arriving gas far away. An imaginary wavenumber is from DFT's curvature along a direction that the optimiser's model gave, so its size is roughly a lower limit. Stiff vibrations are the harmonic ones above 1300 cm⁻¹, of the atoms around the reacting bonds alone. A slab's gap and edges are those of the whole thin slab at its k-points, surface states and underside included, so they aren't the material's own. Where a molecule has no bound empty level, its LUMO is a state of its box. The dipole is the whole cell's, and is positive where its positive end is on top. Bader's charges are from VASP's smooth valence density, in basins that critic2 found, and in tests lay up to 0.23 e from those of our DFT code (about 6% of Si's, and 10% of H's). ", "in_order": [{"state": "the surface before the step", "is": "a minimum", "lengths_Å": {"Si74–O77": 1.6}, "bonded_neighbours_Å": {"Si74": "F96 1.56, F94 1.57, O77 1.60, O63 1.60", "O77": "Si69 1.60, Si74 1.60"}, "bader_charges_e": {"Si74": 3.28, "O77": -1.62}, "gap_eV": {"r²SCAN+rVV10": 6.51, "HSE06-D3(BJ)": 7.67}, "band_edges_from_the_vacuum_eV": {"r²SCAN+rVV10": {"highest_filled": -8.84, "lowest_empty": -2.33}, "HSE06-D3(BJ)": {"highest_filled": -9.83, "lowest_empty": -2.16}}, "dipole_e_Å": -0.88, "angles_deg": {"Si74–O77–Si69": 157}}, {"state": "the arriving gas", "is": "a molecule of H₂O", "lengths_Å": {"O98–H99": 0.96}, "stiff_vibrations_per_cm": [1629, 3778, 3882], "bonded_neighbours_Å": {"O98": "H99 0.96, H100 0.96", "H99": "O98 0.96"}, "bader_charges_e": {"O98": -1.25, "H99": 0.62}, "homo_lumo_gap_eV": {"r²SCAN+rVV10": 7.19, "HSE06-D3(BJ)": 7.95}}, {"state": "the adsorbed complex", "is": "a minimum off the path, the lowest that was found with the gas whole, which may lie at another site", "energy_eV": -0.49, "lengths_Å": {"O98–H99": 0.96, "O98–H97": 1.69, "H100–F93": 1.88}, "stiff_vibrations_per_cm": [1625, 3733, 3843], "bonded_neighbours_Å": {"F93": "Si72 1.58", "H97": "O78 0.98", "O98": "H99 0.96, H100 0.97", "H99": "O98 0.96", "H100": "O98 0.97"}, "bader_charges_e": {"F93": -0.84, "H97": 0.71, "O98": -1.31, "H99": 0.67, "H100": 0.69, "sum over the atoms from the gas": 0.04}, "gap_eV": {"r²SCAN+rVV10": 6.27, "HSE06-D3(BJ)": 7.44}, "dipole_e_Å": -0.55}, {"state": "the path's start", "is": "a minimum", "energy_eV": -0.29, "lengths_Å": {"Si74–O98": 2.01, "O77–H99": 2.31, "O98–H99": 0.98, "Si74–O77": 1.64}}, {"state": "the saddle", "is": "a saddle", "energy_eV": 0.64, "lengths_Å": {"Si74–O98": 1.74, "O77–H99": 1.26, "O98–H99": 1.16, "Si74–O77": 2.01}, "angles_deg": {"H99–O98–Si74": 87, "O77–Si74–O98": 71, "O98–H99–O77": 129, "Si74–O77–H99": 73}, "imaginary_wavenumber_per_cm": 843, "stiff_vibrations_per_cm": [1986, 3702], "bonded_neighbours_Å": {"Si74": "F94 1.58, F96 1.61, O63 1.61, O98 1.74, O77 2.01", "O77": "Si69 1.59, Si74 2.01", "O98": "H100 0.97, H99 1.16, Si74 1.74", "H99": "O98 1.16"}, "bader_charges_e": {"Si74": 3.28, "O77": -1.54, "O98": -1.41, "H99": 0.68, "sum over the atoms from the gas": -0.03}, "gap_eV": {"r²SCAN+rVV10": 6.51, "HSE06-D3(BJ)": 7.65}, "dipole_e_Å": -0.58}, {"state": "the path's end", "is": "a minimum", "energy_eV": -0.43, "lengths_Å": {"Si74–O98": 1.62, "O77–H99": 0.98, "O98–H99": 1.77, "Si74–O77": 3.58}, "stiff_vibrations_per_cm": [3460, 3781], "bonded_neighbours_Å": {"Si74": "F96 1.57, F94 1.57, O63 1.59, O98 1.62", "O77": "H99 0.98, Si69 1.61", "O98": "H100 0.96, Si74 1.62", "H99": "O77 0.98"}, "bader_charges_e": {"Si74": 3.27, "O77": -1.5, "O98": -1.49, "H99": 0.7, "sum over the atoms from the gas": -0.06}, "gap_eV": {"r²SCAN+rVV10": 6.39, "HSE06-D3(BJ)": 7.55}, "dipole_e_Å": -0.7}]}, "structures": {"about": "Positions in Å of the reacting groups and the atoms that hold them, with the vacuum along +z. The minima and saddles are r²SCAN+rVV10's. The slab is periodic in its plane, so two bonded atoms may be printed a cell apart.", "the path's start": "O63 6.90 3.14 13.33; Si69 6.14 -0.67 14.34; Si74 6.00 2.40 14.48; O77 6.32 0.83 14.83; F94 4.70 2.08 13.54; F96 5.28 3.39 15.47; O98 7.53 2.59 15.76; H99 8.20 1.87 15.67; H100 7.97 3.45 15.77", "the saddle": "O63 6.71 3.13 13.20; Si69 6.13 -0.50 14.33; Si74 5.84 2.97 14.55; O77 6.36 1.03 14.71; F94 4.35 2.48 14.41; F96 5.57 4.52 14.84; O98 6.70 2.73 16.04; H99 6.88 1.64 15.68; H100 7.43 3.34 16.20", "the path's end": "O63 6.74 3.31 13.12; Si69 6.33 -1.03 14.40; Si74 5.62 3.41 14.26; O77 7.05 0.23 15.10; F94 4.35 2.59 13.83; F96 5.25 4.92 14.45; O98 6.10 2.73 15.66; H99 6.58 1.05 15.35; H100 6.84 3.17 16.10"}, "notes_on_the_results": {"doubts": ["This is one patch of 1.5 nm² of one glass, whose sites differ from each other and from other patches'. It has strained small rings, and hollows about 5 Å deep. Its highest filled level lies at its back."]}, "run_times": ["search for the lowest product with the learned potential PET-MAD and D3(BJ), 2 runs (97 to 100 atoms): 467 to 550 s each on 16 vCPUs (AMD EPYC).", "relaxations with the learned potential PET-MAD and D3(BJ) (97 atoms): 380 s on 8 vCPUs (AMD EPYC).", "search for the step's paths with the learned potential PET-MAD and D3(BJ) (100 atoms): 2,303 s on 16 vCPUs (Intel Xeon).", "starts for a second search with the learned potential PET-MAD and D3(BJ) (100 atoms): 421 s on 8 vCPUs (AMD EPYC).", "searches for saddles and their ends with a learned potential, and not DFT (100 atoms): 58 s on one shared H100.", "single points on a second search's paths with the learned potential PET-MAD and D3(BJ) (100 atoms): 154 s on 4 vCPUs (AMD EPYC).", "first guesses at the step's saddles with the learned potential PET-MAD and D3(BJ) (100 atoms): 454 s on 16 vCPUs (Intel Xeon).", "relaxations with a learned potential, and not DFT (100 atoms): 46 s on one shared H100.", "checks of the proposed structures with the learned potential PET-MAD and D3(BJ) (100 atoms): 30 s on 8 vCPUs (AMD EPYC).", "single points of a molecule or a capped cluster in HSE06-D3(BJ), ωB97M-V, r²SCAN+rVV10, in a triple-zeta basis, in PySCF, 5 runs (3 to 13 atoms): 12 to 69 s each on 8 vCPUs (AMD EPYC).", "CCSD(T) of a molecule or a capped cluster in a triple-zeta basis, with MP2 in a quadruple-zeta one, in PySCF, 2 runs (3 to 10 atoms): 6 to 195 s each on 8 vCPUs (AMD EPYC).", "CCSD(T) of a molecule or a capped cluster in a triple-zeta basis, with MP2 in a quadruple-zeta one, in PySCF, 3 runs (13 atoms): 113 to 218 s each on 16 vCPUs (AMD EPYC, Intel Xeon)."]}